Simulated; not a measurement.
{"formula": "InGaSnF6", "space_group": "P3m1", "property": "effective masses", "method": {"name": "r²SCAN+rVV10 without spin–orbit coupling or phonons, as the bare bands' conductivity masses, averaged over each edge's carriers at 300 K", "program": "The DFT code and BoltzTraP2 26.3.1", "known_error": "We have no test on bands as narrow as its holes', whose masses depend strongly on the functional, and whose real carriers often hop as small polarons, while in our tests the electrons' masses of 12 semiconductors were 8% off HSE06's."}, "notes": ["A carrier's mass is the harmonic mean over directions.", "The distance to the next band is the least at one k-point, among the states within 0.1 eV of the edge.", "Spin–orbit coupling on its heavy atoms can change the masses markedly.", "The remaining notes are on the crystal's structure and ground state.", "The gap of a halide in r²SCAN+rVV10 is typically 25 to 35% too narrow, by our tests."], "values": {"electron_mass_mₑ": 0.7, "electron_masses_by_direction_mₑ": {"in the ab plane": 0.65, "along c": 0.82}, "electron_density_of_states_mass_mₑ": 1.1, "effective_density_of_conduction_states_at_300_K_per_cm3": 2.8e+19, "conduction_bottom_at": "K", "distance_to_the_next_conduction_band_eV": 1.26, "hole_mass_mₑ": 4.2, "hole_masses_by_direction_mₑ": {"in the ab plane": 3.7, "along c": 5.5}, "hole_density_of_states_mass_mₑ": 7.0, "effective_density_of_valence_states_at_300_K_per_cm3": 4.6e+20, "valence_top_at": "H", "distance_to_the_next_valence_band_eV": 1.44}, "structure": {"cell": {"a": 5.692, "c": 4.987}, "sites": [["In", "1a", 0, 0, 0], ["Ga", "1b", "1/3", "2/3", 0.4426], ["Sn", "1c", "2/3", "1/3", 0.5212], ["F", "3d", 0.174, 0.826, 0.6454], ["F", "3d", 0.4981, 0.5019, 0.2327]], "relaxed_in": "r²SCAN+rVV10", "starting_structure": "a calculated one from the Alexandria database"}, "ground_state": {"method": "r²SCAN+rVV10", "program": "dft", "energy_above_hull_meV_per_atom": 80, "magnetic_order": "none"}, "notes_on_the_results": {"notes": ["The remaining notes are on the crystal's structure and ground state.", "The crystal's relaxation began in space group P3 with 9 atoms in the primitive cell, and ended within 0.03 Å of the higher symmetry of space group P3m1."]}, "run_times": {"this_property": ["r²SCAN+rVV10 single point with band energies (9 atoms, 80 k-points, bands at 88 k-points): 13 s on 4 vCPUs (AMD EPYC).", "r²SCAN+rVV10 single point with band energies, 4 runs (9 atoms, 80 k-points): from 7 s (bands at 203 k-points) to 13 s (bands at 320 k-points) on 16 vCPUs (AMD EPYC), summing to 39 s.", "BoltzTraP2, band interpolation and Boltzmann transport (9 atoms, 2 bands, 550 irreducible k-points): 8 s on 4 vCPUs (Intel Xeon).", "Together these used 12 vCPU-minutes."]}}